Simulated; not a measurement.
{"material": "amorphous SiO₂/largely crystalline HfO₂ with an oxide layer of 75% Ga and 25% Mo", "family": "dipole layers between amorphous silica and largely crystalline hafnia", "design": {"dopant": "Mo", "codopant": "Ga", "share": 75}, "added_cations_1e14_per_cm2": {"Ga": 5.44, "Mo": 1.81}, "method": "Learned potentials made this structure. NEP89 quenched the two films, and PET-MAD relaxed them, and then, with every mass set to 25 u, melted the middle of the stack at 5000 K, held it at 3200 K for 4.5 ps, cooled it to 1400 K in 9 ps and then to 100 K, and relaxed it. r²SCAN at 500 eV (PAW, Γ point, dipole correction) then relaxed it for up to 12 steps, towards 0.12 eV/Å. Atoms tagged 0 stayed where the potentials put them, and those tagged 2 moved as one body. The undoped stacks' and crystalline oxides' values were calculated beforehand in the DFT code, with the same PAW files. A threshold shift is the vacuum step of a blank, which is the same stack with a layer of HfO₂, less this stack's.", "check_against_measurements": "This method missed its check: for six elements, differences between mean shifts were 0.32 V off, where 0.25 was allowed and predicting no change gives 0.44. That supports a large change's direction, and not its size. The other quantities are unchecked. No measured shift was compared for Ga. No measured shift was compared for Mo.", "limits": "There is no silicon channel, gate metal or fixed charge, and the layer was put at the interface by hand. The potentials have no explicit long-range electrostatics. PET-MAD's energies favour large dipoles more than r²SCAN's do, so it probably exaggerates differences between layers. The slab's free faces can set its gap. The melt's height is fixed by an assumed volume for each oxide, which the added thickness mostly repeats.", "note": "This is one small glass. Its step scatters from glass to glass by 0.6 to 1.2 V, depending on the layer, so only the mean of many is a prediction. A state's shares are as the DFT code divides it among the atoms, and another division would give other shares.", "zero_of_the_shifts": "The blank only adds HfO₂ to HfO₂, which should shift nothing, yet its vacuum step lies 0.26 ± 0.05 V from that of the stack with no layer, for an unknown cause. So the zero of these shifts is unsure by about that much, and those from the blank were mostly more negative than the measured ones.", "threshold_shift_of_all_cells_V": {"mean": 0.204, "standard_error": 0.068, "cells": 126, "mean_from_the_stack_with_no_layer": 0.467}, "r2SCAN": {"vacuum_step_hafnia_less_silica_eV": -1.261, "slab_gap_eV": 2.657, "highest_filled_state_shares": {"O": 0.95, "Si": 0.0, "Hf": 0.04, "Ga": 0.0, "Mo": 0.0}, "lowest_empty_state_shares": {"O": 0.34, "Si": 0.02, "Hf": 0.0, "Ga": 0.03, "Mo": 0.61}, "threshold_shift_V": -0.356, "largest_force_left_eV_per_angstrom": 0.086, "dopants": {"Ga": {"effective_coordination_number": 4.14, "oxygen_bond_angstrom": 1.871, "share_of_its_oxygens_on_Si": 0.09, "share_of_its_oxygens_on_Hf": 0.78}, "Mo": {"effective_coordination_number": 4.2, "oxygen_bond_angstrom": 1.794, "share_of_its_oxygens_on_Si": 0.22, "share_of_its_oxygens_on_Hf": 0.11}}, "Si_O_Si_bridges": 46, "oxygens_on_one_Si": 4, "O_O_bonds": 0}, "structure_from_the_learned_potentials": {"cell_angstrom": [10.5, 10.5, 29.0], "elements": "O O O O Si O Si O O O O O Si O O Si Si Si O Si Si O O O Si O Si O O Si O O O Si O O O O O Si Si O O Si O O O O O Si Si O O O O O O Si Si O Si O O O Si Si O O Si O O Si O O Hf Hf O O O O O O O O O Hf Hf O Hf O Hf Hf Hf Hf O O Hf O Hf O O O O O O O O Hf Hf O Hf Hf Hf O O O Hf O O O O O O Hf O Hf O O O O O O Hf Hf O O O Hf O O O O Hf Hf O O Ga Ga Ga O O O Ga O Ga O O Ga O O O Mo Mo O O O O", "tags": "10110000110111101011100100001110110111110001000101110100000011100101001011211212112221121211122221221211121222221122222121121111121221211112221211111111111111111111111", "positions_angstrom": [[2.857, 7.331, 10.383], [8.443, 6.073, 7.729], [6.205, 4.97, 12.272], [4.494, 9.327, 10.402], [9.724, 2.888, 8.21], [2.887, 0.908, 7.914], [4.263, 3.494, 6.882], [10.034, 6.24, 5.719], [0.804, 9.261, 10.041], [1.097, 0.547, 12.064], [4.219, 4.968, 6.216], [9.545, 6.386, 10.497], [3.409, 1.836, 9.134], [4.802, 5.608, 10.231], [0.802, 5.521, 12.255], [7.697, 0.242, 5.74], [1.247, 2.018, 11.458], [8.454, 5.959, 6.096], [9.216, 6.694, 13.489], [2.127, 4.714, 11.784], [4.856, 5.8, 11.849], [3.634, 6.554, 8.077], [2.22, 6.694, 5.913], [10.224, 2.568, 11.354], [1.938, 1.7, 6.828], [7.77, 4.581, 5.505], [6.352, 8.117, 5.999], [4.83, 7.526, 5.855], [7.561, 4.954, 9.896], [5.505, 0.06, 10.44], [7.513, 2.735, 11.208], [3.028, 2.708, 6.126], [8.907, 8.769, 8.878], [8.926, 5.531, 9.201], [8.655, 2.882, 7.023], [9.094, 1.816, 9.279], [4.837, 7.401, 12.158], [3.497, 5.225, 12.509], [2.146, 1.911, 10.118], [8.851, 1.825, 10.887], [7.491, 9.409, 8.383], [9.236, 10.458, 5.296], [0.541, 7.594, 7.814], [1.123, 9.478, 11.654], [6.641, 9.567, 5.267], [3.904, 3.24, 8.475], [10.012, 4.357, 8.845], [6.807, 10.035, 9.681], [6.643, 8.289, 7.582], [3.366, 6.028, 9.577], [7.428, 4.321, 11.373], [2.62, 9.07, 12.18], [7.672, 0.173, 7.374], [0.099, 8.597, 12.475], [0.144, 10.117, 7.581], [0.609, 8.67, 5.412], [5.844, 3.1, 6.711], [0.024, 8.908, 8.662], [0.727, 7.261, 6.213], [7.322, 1.73, 5.188], [9.768, 5.973, 12.103], [2.007, 3.179, 12.272], [2.315, 4.893, 10.145], [1.306, 0.767, 5.656], [0.179, 10.134, 5.951], [3.728, 8.293, 11.341], [0.671, 2.4, 7.629], [8.675, 4.725, 12.356], [3.73, 6.478, 6.48], [7.495, 7.1, 5.453], [4.776, 1.305, 9.764], [7.357, 3.101, 6.094], [7.418, 5.14, 19.22], [2.426, 8.64, 19.579], [7.453, 7.133, 23.384], [1.003, 3.6, 19.466], [10.37, 7.382, 18.089], [8.601, 1.884, 23.812], [2.277, 1.954, 19.992], [8.927, 3.635, 21.999], [7.85, 10.352, 18.956], [10.387, 8.951, 20.193], [3.35, 5.38, 23.81], [0.953, 3.631, 21.806], [0.914, 8.883, 23.765], [1.079, 0.135, 19.722], [8.71, 1.748, 18.675], [8.602, 8.882, 23.812], [6.307, 3.551, 19.675], [6.202, 3.636, 21.8], [3.882, 8.956, 18.239], [3.69, 1.84, 18.518], [1.01, 7.167, 19.721], [7.453, 3.633, 23.386], [3.356, 8.887, 23.809], [6.16, 8.885, 23.754], [4.792, 8.886, 22.279], [9.712, 3.55, 18.399], [10.044, 8.884, 22.29], [3.356, 1.884, 23.808], [6.309, 4.086, 15.192], [3.672, 3.633, 21.991], [2.058, 3.026, 17.744], [3.227, 5.784, 16.719], [0.462, 5.199, 16.999], [3.677, 7.134, 21.999], [4.179, 2.079, 16.375], [4.792, 1.885, 22.279], [7.456, 0.132, 23.386], [0.912, 1.885, 23.767], [10.044, 1.884, 22.291], [2.206, 3.632, 23.389], [8.904, 8.945, 17.818], [10.316, 0.098, 17.961], [8.925, 7.137, 21.994], [6.156, 5.384, 23.756], [2.206, 7.133, 23.39], [6.203, 7.132, 21.798], [0.955, 7.136, 21.805], [4.766, 3.79, 18.203], [3.676, 0.136, 21.992], [2.233, 5.421, 19.378], [6.399, 6.962, 14.545], [2.211, 0.133, 23.391], [2.407, 0.224, 18.123], [6.287, 6.986, 19.699], [5.041, 5.342, 20.194], [10.296, 1.742, 20.095], [5.036, 1.856, 20.133], [0.908, 5.388, 23.758], [1.981, 3.997, 14.899], [8.598, 5.386, 23.809], [4.79, 5.383, 22.281], [1.323, 9.985, 16.445], [6.16, 1.886, 23.753], [5.377, 8.867, 20.114], [10.292, 5.447, 20.081], [9.126, 5.62, 18.148], [8.01, 7.464, 18.863], [8.929, 0.133, 22.0], [0.954, 0.132, 21.81], [6.204, 0.133, 21.799], [7.544, 5.455, 14.591], [10.04, 5.387, 22.285], [2.873, 8.763, 16.568], [8.568, 0.465, 11.706], [3.866, 5.442, 18.498], [6.784, 8.632, 15.004], [9.877, 8.348, 14.099], [1.265, 6.852, 14.806], [1.606, 1.031, 15.378], [7.598, 1.72, 14.023], [5.72, 3.099, 16.532], [7.417, 8.948, 16.621], [2.429, 2.535, 15.914], [10.188, 8.978, 15.794], [5.899, 0.556, 11.916], [6.192, 0.128, 19.807], [7.653, 2.152, 20.215], [4.965, 0.153, 18.305], [4.827, 7.092, 18.292], [7.245, 0.298, 13.196], [1.71, 5.536, 15.825], [5.922, 10.065, 14.258], [8.238, 9.295, 13.84], [8.405, 5.725, 16.303], [7.02, 2.583, 17.774]]}, "structure_after_r2SCAN": {"cell_angstrom": [10.5, 10.5, 29.0], "elements": "O O O O Si O Si O O O O O Si O O Si Si Si O Si Si O O O Si O Si O O Si O O O Si O O O O O Si Si O O Si O O O O O Si Si O O O O O O Si Si O Si O O O Si Si O O Si O O Si O O Hf Hf O O O O O O O O O Hf Hf O Hf O Hf Hf Hf Hf O O Hf O Hf O O O O O O O O Hf Hf O Hf Hf Hf O O O Hf O O O O O O Hf O Hf O O O O O O Hf Hf O O O Hf O O O O Hf Hf O O Ga Ga Ga O O O Ga O Ga O O Ga O O O Mo Mo O O O O", "tags": "10110000110111101011100100001110110111110001000101110100000011100101001011211212112221121211122221221211121222221122222121121111121221211112221211111111111111111111111", "positions_angstrom": [[2.877, 7.333, 10.397], [8.443, 6.073, 7.729], [6.242, 4.998, 12.238], [4.542, 9.307, 10.375], [9.724, 2.888, 8.21], [2.887, 0.908, 7.914], [4.263, 3.494, 6.882], [10.034, 6.24, 5.719], [0.865, 9.288, 9.987], [1.102, 0.552, 12.042], [4.219, 4.968, 6.216], [9.591, 6.415, 10.455], [3.41, 1.835, 9.137], [4.841, 5.651, 10.208], [0.858, 5.499, 12.205], [7.697, 0.242, 5.74], [1.261, 2.025, 11.446], [8.454, 5.959, 6.096], [9.367, 6.732, 13.453], [2.187, 4.698, 11.755], [4.904, 5.824, 11.826], [3.634, 6.554, 8.077], [2.22, 6.694, 5.913], [10.244, 2.594, 11.376], [1.938, 1.7, 6.828], [7.77, 4.581, 5.505], [6.352, 8.117, 5.999], [4.83, 7.526, 5.855], [7.592, 4.964, 9.894], [5.527, 0.062, 10.466], [7.557, 2.756, 11.24], [3.028, 2.708, 6.126], [8.909, 8.771, 8.888], [8.943, 5.542, 9.188], [8.655, 2.882, 7.023], [9.112, 1.828, 9.292], [4.865, 7.417, 12.162], [3.55, 5.223, 12.472], [2.123, 1.917, 10.086], [8.88, 1.839, 10.898], [7.491, 9.409, 8.383], [9.236, 10.458, 5.296], [0.541, 7.594, 7.814], [1.178, 9.499, 11.591], [6.641, 9.567, 5.267], [3.904, 3.24, 8.475], [10.012, 4.357, 8.845], [6.817, 10.065, 9.668], [6.643, 8.289, 7.582], [3.39, 6.042, 9.575], [7.466, 4.342, 11.374], [2.674, 9.131, 12.146], [7.672, 0.173, 7.374], [0.165, 8.564, 12.361], [0.144, 10.117, 7.581], [0.609, 8.67, 5.412], [5.844, 3.1, 6.711], [0.024, 8.908, 8.662], [0.727, 7.261, 6.213], [7.322, 1.73, 5.188], [9.849, 6.011, 12.048], [2.065, 3.164, 12.244], [2.361, 4.885, 10.12], [1.306, 0.767, 5.656], [0.179, 10.134, 5.951], [3.765, 8.303, 11.333], [0.671, 2.4, 7.629], [8.719, 4.792, 12.337], [3.73, 6.478, 6.48], [7.495, 7.1, 5.453], [4.749, 1.306, 9.827], [7.357, 3.101, 6.094], [7.756, 5.279, 19.008], [2.802, 8.743, 19.337], [7.854, 7.265, 23.17], [1.367, 3.73, 19.259], [10.736, 7.515, 17.892], [9.002, 2.016, 23.598], [2.665, 2.081, 19.792], [9.328, 3.767, 21.785], [8.198, 10.509, 18.786], [10.761, 9.087, 19.973], [3.752, 5.512, 23.596], [1.354, 3.763, 21.592], [1.315, 9.015, 23.551], [1.434, 0.273, 19.51], [9.074, 1.896, 18.469], [9.004, 9.014, 23.598], [6.67, 3.68, 19.461], [6.603, 3.768, 21.586], [4.226, 9.069, 17.972], [4.035, 1.945, 18.307], [1.389, 7.295, 19.51], [7.855, 3.766, 23.172], [3.758, 9.019, 23.594], [6.562, 9.017, 23.539], [5.194, 9.018, 22.065], [10.076, 3.69, 18.198], [10.446, 9.016, 22.076], [3.757, 2.016, 23.594], [6.597, 4.09, 14.99], [4.074, 3.766, 21.777], [2.384, 3.144, 17.541], [3.54, 5.955, 16.503], [0.797, 5.36, 16.808], [4.078, 7.266, 21.785], [4.461, 2.171, 16.169], [5.194, 2.018, 22.065], [7.857, 0.264, 23.171], [1.313, 2.017, 23.553], [10.445, 2.017, 22.077], [2.607, 3.764, 23.175], [9.258, 9.066, 17.697], [10.66, 0.237, 17.77], [9.327, 7.269, 21.78], [6.557, 5.516, 23.542], [2.607, 7.266, 23.176], [6.604, 7.264, 21.584], [1.356, 7.268, 21.591], [5.1, 3.902, 17.986], [4.077, 0.268, 21.778], [2.611, 5.55, 19.157], [6.545, 6.978, 14.504], [2.612, 0.265, 23.177], [2.742, 0.342, 17.905], [6.644, 7.116, 19.491], [5.4, 5.471, 19.97], [10.679, 1.881, 19.882], [5.431, 1.959, 19.903], [1.31, 5.52, 23.543], [2.26, 4.142, 14.725], [9.0, 5.518, 23.595], [5.191, 5.515, 22.067], [1.627, 10.127, 16.243], [6.561, 2.018, 23.538], [5.73, 8.992, 19.896], [10.676, 5.574, 19.874], [9.479, 5.75, 17.986], [8.423, 7.589, 18.789], [9.33, 0.266, 21.786], [1.356, 0.265, 21.596], [6.605, 0.265, 21.585], [7.772, 5.531, 14.498], [10.441, 5.519, 22.071], [3.185, 8.905, 16.322], [8.618, 0.455, 11.669], [4.233, 5.575, 18.263], [6.977, 8.62, 15.002], [10.081, 8.373, 14.048], [1.494, 7.005, 14.605], [1.866, 1.183, 15.18], [7.772, 1.697, 14.002], [6.032, 3.133, 16.346], [7.701, 8.958, 16.573], [2.718, 2.668, 15.722], [10.45, 9.121, 15.668], [5.961, 0.509, 11.945], [6.523, 0.238, 19.58], [8.074, 2.362, 20.009], [5.306, 0.265, 18.065], [5.193, 7.223, 18.052], [7.355, 0.275, 13.204], [2.018, 5.702, 15.619], [6.076, 10.07, 14.324], [8.396, 9.29, 13.788], [8.668, 5.827, 16.183], [7.356, 2.678, 17.572]]}, "run_times": ["melt and quench of 2 cells with the learned potential PET-MAD, 64 runs (167 atoms): 2,276 to 6,122 s each on 4 vCPUs (AMD EPYC, Intel Xeon).", "r²SCAN relaxation, 128 runs (167 atoms): 87 to 890 s each on 16 vCPUs (AMD EPYC, Intel Xeon).", "HSE06 single point, 4 runs (167 atoms): 673 to 1,024 s each on 16 vCPUs (AMD EPYC, Intel Xeon)."]}